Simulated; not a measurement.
{"formula": "V5WRu2", "space_group": "I4/mmm", "property": "Bader charges", "method": {"name": "r²SCAN, with Bader's analysis of the density", "program": "our DFT code", "known_error": "In our tests on over 100 crystals, our DFT code's and VASP's mean charges of an element differed by 0.01 e in the median, and by about 0.3 e at most, in perchlorates, where our DFT code's match a calculation with all the electrons."}, "notes": ["Sites are numbered by element in the order of the structure's list, and are given only where an element's atoms differ by 0.05 e or more.", "A Bader charge is not an oxidation state: in a salt it's usually smaller, and in an alloy it also counts how the atoms share the space.", "Our own script averages the atoms' charges, and gives any maximum of the density on a bond between two like atoms of a non-metal or metalloid to those atoms.", "Electrons between the atoms, as in an electride, count as an atom's unless the density has a maximum there.", "The values leave out spin–orbit coupling."], "structure": {"cell": {"a": 4.233, "c": 12.091}, "sites": [["V", "2a", 0, 0, 0], ["V", "8g", 0, 0.5, 0.1246], ["W", "2b", 0, 0, 0.5], ["Ru", "4e", 0, 0, 0.2491]], "relaxed_in": "r²SCAN", "starting_structure": "a calculated one from the Alexandria database"}, "values": {"mean_charges_e": {"V": 0.73, "W": -1.2, "Ru": -1.22}, "charges_of_unlike_sites_e": {"V1": 0.49, "V2": 0.79}, "mean_basin_volumes_Å3": {"V": 10.5, "W": 19.7, "Ru": 18.1}}, "ground_state": {"method": "r²SCAN", "program": "our DFT code", "energy_above_hull_meV_per_atom": 17, "magnetic_order": "none"}, "run_times": {"this_property": ["Our DFT code, r²SCAN single point with Bader charges (8 atoms, 800 k-points): 32 s on 4 vCPUs (AMD EPYC)."]}}